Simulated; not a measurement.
{"formula": "ScMgCuAg", "space_group": "F-43m", "property": "plasma frequency and Fermi velocity", "method": {"name": "r²SCAN", "program": "The DFT code and BoltzTraP2 26.3.1", "known_error": "In our tests on 28 metals, its plasma frequencies missed the measured ones by 13% in the median and were mostly too high, most of all in the magnets Fe and FeSn, at 1.7 and 2.6 times the measured."}, "notes": ["BoltzTraP2 interpolated the bands from 256 irreducible k-points. The sums over the Fermi surface are at 300 K, without spin–orbit coupling. The plasma frequency is Drude's, unscreened. All electrons are taken to have one mean free path λ, which isn't calculated. Correlations that make electrons heavier are left out."], "values": {"plasma_frequency_eV": 5.73, "rms_fermi_velocity_1e5_m_per_s": 6.12, "resistivity_times_mean_free_path_1e-16_ohm_m2": 9.65}, "structure": {"cell": {"a": 6.543}, "sites": [["Sc", "4a", 0, 0, 0], ["Mg", "4b", 0.5, 0.5, 0.5], ["Cu", "4c", 0.25, 0.25, 0.25], ["Ag", "4d", 0.75, 0.75, 0.75]], "relaxed_in": "r²SCAN", "starting_structure": "a calculated one from the Open Quantum Materials Database"}, "ground_state": {"method": "r²SCAN", "program": "dft", "energy_above_hull_meV_per_atom": 32, "magnetic_order": "none"}, "notes_on_the_results": {"notes": ["On their own k-mesh, these sums have 0.59 states per eV and atom at the Fermi level."]}, "run_times": {"this_property": ["r²SCAN single point with band energies, 5 runs (4 atoms, 9×9×9 k-mesh): from 7 s (bands at 104 k-points) to 19 s (bands at 320 k-points) on 4 vCPUs (AMD EPYC), summing to 62 s.", "BoltzTraP2, band interpolation and Boltzmann transport, 3 runs (4 atoms, 4 bands): from 11 s (104 irreducible k-points) to 13 s (256 irreducible k-points) on 4 vCPUs (AMD EPYC), summing to 36 s.", "Together these used 6.5 vCPU-minutes."]}}